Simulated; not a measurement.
{"formula": "CoNbO4", "space_group": "C2/m", "property": "Bader charges", "method": {"name": "r²SCAN+U (U = 2.3 eV on Co), with Bader's analysis of the density", "program": "our DFT code", "known_error": "In our tests on over 100 crystals, our DFT code's and VASP's mean charges of an element differed by 0.01 e in the median, and by about 0.3 e at most, in perchlorates, where our DFT code's match a calculation with all the electrons."}, "notes": ["Sites are numbered by element in the order of the structure's list, and are given only where an element's atoms differ by 0.05 e or more.", "A Bader charge is not an oxidation state: in a salt it's usually smaller, and in an alloy it also counts how the atoms share the space.", "Our own script averages the atoms' charges, and gives any maximum of the density on a bond between two like atoms of a non-metal or metalloid to those atoms.", "The remaining notes are on the crystal's structure and ground state.", "In a compound of low-spin Fe, Co or Ni without moments, the gap in r²SCAN+U can be too wide as well as too narrow."], "values": {"mean_charges_e": {"Co": 1.59, "Nb": 2.83, "O": -1.1}, "charges_of_unlike_sites_e": {"O1": -1.14, "O2": -1.04, "O3": -1.07, "O4": -1.17}, "mean_basin_volumes_Å3": {"Co": 7.2, "Nb": 9.7, "O": 13.2}}, "structure": {"cell": {"a": 12.075, "b": 3.803, "c": 6.456, "beta": 107.86}, "sites": [["Co", "4i", 0.2052, 0, 0.3283], ["Nb", "4i", 0.1049, 0, 0.7365], ["O", "4i", 0.0569, 0, 0.3625], ["O", "4i", 0.1438, 0, 0.026], ["O", "4i", 0.2639, 0, 0.6395], ["O", "4i", 0.3587, 0, 0.3025]], "relaxed_in": "r²SCAN+U (U = 2.3 eV on Co)", "starting_structure": "a measured one from the Crystallography Open Database"}, "ground_state": {"method": "r²SCAN+U", "program": "our DFT code", "energy_above_hull_meV_per_atom": 48, "magnetic_order": "none"}, "run_times": {"this_property": ["Our DFT code, r²SCAN+U single point with Bader charges (12 atoms, 270 k-points): 34 s on 4 vCPUs (AMD EPYC)."]}}